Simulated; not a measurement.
{"formula": "Ag8Se", "space_group": "I4/mmm", "property": "relaxed structure and formation energy", "method": {"name": "r²SCAN", "program": "dft", "known_error": "On alloys and other crystals with few anions or none in our tests, it missed measured formation enthalpies by 0.05 eV per atom and volumes by 1.5% on average. Its competing phases and elements may have used any of our builds. Put on one zero, their energies agreed within 0.13 meV per atom in nine of ten, but about one magnetic run in fifty ended in another state."}, "notes": ["A learned potential took the relaxation's first steps, and DFT finished it. No distortion of lower symmetry was looked for, except any that an order of spins or orbitals brings, so the crystal may be unstable against one.", "The hull is built from a list of measured and predicted phases of these elements, in the same method. Most of those were relaxed by a learned potential and then loosely by DFT, which in a few left the potential's cell as it was.", "In our tests the cohesive energies of 22 transition metals missed by 0.4 eV per atom on average, and a compound carries its elements' errors in proportion.", "The states at the Fermi level are averaged over about 0.1 eV.", "A label such as Ag1 counts that element's sites, in the structure's order.", "The formation energy is relative to fcc Ag and trigonal Se.", "Our list of phases has no other structure of this formula, so none was compared."], "structure": {"cell": {"a": 8.942, "c": 4.008}, "sites": [["Ag", "8h", 0.3298, 0.3298, 0], ["Ag", "8i", 0.3368, 0, 0], ["Se", "2a", 0, 0, 0]], "relaxed_in": "r²SCAN", "before_relaxation": {"source": "a calculated one from the Alexandria database", "space_group": "I4/mmm", "cell": {"a": 8.981, "c": 4.094}, "sites": [["Ag", "8h", 0.3304, 0.3304, 0], ["Ag", "8i", 0.3358, 0, 0], ["Se", "2a", 0, 0, 0]]}}, "values": {"formation_energy_eV_per_atom": -0.004, "energy_above_hull_meV_per_atom": 40, "cohesive_energy_eV_per_atom": 2.84, "band_gap_eV": 0.0, "states_at_fermi_level_per_eV_per_atom": 0.22, "unenhanced_sommerfeld_coefficient_mJ_per_K2_per_mol_of_atoms": 0.52, "density_g_per_cm3": 9.76, "volume_Å3_per_atom": 17.8, "magnetic_order": "none", "dimensions_of_bonding": 3, "is_polar": false, "nearest_neighbours_Å": {"Ag–Ag": 2.84, "Ag–Se": 2.94}, "neighbours": {"Ag1": "10 Ag at 2.84 to 3.04 Å and 2 Se at 2.94 Å", "Ag2": "11 Ag (4 at 2.88, 5 at 2.92 and 2 at 2.95 Å) and 1 Se at 3.01 Å", "Se": "12 Ag (8 at 2.94 and 4 at 3.01 Å) [SeAg₁₂ cuboctahedron]"}, "lowest_mixture_of_other_formulas": [{"formula": "Ag", "share_of_atoms": 0.667}, {"formula": "Ag2Se", "space_group": "P2_12_12_1", "share_of_atoms": 0.333, "formation_energy_eV_per_atom": -0.132, "structure_is_from": "the Materials Project"}], "energy_above_that_mixture_meV_per_atom": 40}, "notes_on_the_results": {"notes": ["The relaxed crystal is itself among the listed phases, one from Alexandria.", "No lower state came from starting with parallel spins.", "Its electrons could fill whole bands, but these overlap the next by at least 1.07 eV."]}, "run_times": {"relaxation_and_ground_state": ["The learned potential PET-MAD, first guess at the structure, which DFT may not use (9 atoms): 13 s on 4 vCPUs (Intel Xeon).", "r²SCAN single point, 5 runs (9 atoms): from 4 s (192 k-points, light settings) to 9 s (648 k-points) on 4 vCPUs (AMD EPYC), summing to 35 s.", "r²SCAN relaxation (9 atoms, 320 k-points, 6 steps): 15 s on 4 vCPUs (AMD EPYC 9R45).", "r²SCAN relaxation (9 atoms, 648 k-points, 5 steps): 8 s on 16 vCPUs (AMD EPYC).", "r²SCAN single point with band energies (9 atoms, 320 k-points, bands at 145 k-points): 36 s on 4 vCPUs (Intel Xeon Platinum 8488C).", "Together these used 8.7 vCPU-minutes."]}}